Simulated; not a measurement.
{"material": "amorphous SiO₂/largely crystalline HfO₂ with an oxide layer of 75% Ge and 25% Pm", "family": "dipole layers between amorphous silica and largely crystalline hafnia", "design": {"dopant": "Ge", "codopant": "Pm", "share": 25}, "added_cations_1e14_per_cm2": {"Ge": 5.44, "Pm": 1.81}, "method": "Learned potentials made this structure. NEP89 quenched the two films, and PET-MAD relaxed them, and then, with every mass set to 25 u, melted the middle of the stack at 5000 K, held it at 3200 K for 4.5 ps, cooled it to 1400 K in 9 ps and then to 100 K, and relaxed it. r²SCAN in our DFT code at 500 eV (PAW, Γ point, dipole correction) then relaxed it for up to 12 steps, towards 0.12 eV/Å. Atoms tagged 0 stayed where the potentials put them, and those tagged 2 moved as one body. The undoped stacks' and crystalline oxides' values were calculated beforehand in our DFT code, with the same PAW files. A threshold shift is the vacuum step of a blank, which is the same stack with a layer of HfO₂, less this stack's. The learned potential is poor for open 4f shells, so it melted La in place of Pm, and only the DFT relaxation tells the two apart. There Pm is trivalent, with its 4f electrons held in the core, so their levels are left out of the gap.", "check_against_measurements": "This method missed its check: for six elements, differences between mean shifts were 0.32 V off, where 0.25 was allowed and predicting no change gives 0.44. That supports a large change's direction, and not its size. The other quantities are unchecked. No measured shift was compared for Ge. No measured shift was compared for Pm.", "limits": "There is no silicon channel, gate metal or fixed charge, and the layer was put at the interface by hand. The potentials have no explicit long-range electrostatics. PET-MAD's energies favour large dipoles more than r²SCAN's do, so it probably exaggerates differences between layers. The slab's free faces can set its gap. The melt's height is fixed by an assumed volume for each oxide, which the added thickness mostly repeats.", "note": "This is one small glass. Its step scatters from glass to glass by 0.6 to 1.2 V, depending on the layer, so only the mean of many is a prediction. A state's shares are as our DFT code divides it among the atoms, and another division would give other shares.", "caution": "Some of these results are doubtful; see the notes after them.", "zero_of_the_shifts": "The blank only adds HfO₂ to HfO₂, which should shift nothing, yet its vacuum step lies 0.26 ± 0.05 V from that of the stack with no layer, for an unknown cause. So the zero of these shifts is unsure by about that much, and those from the blank were mostly more negative than the measured ones. This layer's mean shift is negative from the blank and positive from the stack with no layer, so the calculation doesn't show which way it moves a threshold.", "threshold_shift_of_all_cells_V": {"mean": -0.128, "standard_error": 0.075, "cells": 126, "mean_from_the_stack_with_no_layer": 0.147}, "r2SCAN": {"vacuum_step_hafnia_less_silica_eV": -2.762, "slab_gap_eV": 3.656, "highest_filled_state_shares": {"O": 0.95, "Si": 0.03, "Hf": 0.01, "Pm": 0.0, "Ge": 0.01}, "lowest_empty_state_shares": {"O": 0.38, "Si": 0.0, "Hf": 0.62, "Pm": 0.0, "Ge": 0.0}, "threshold_shift_V": 1.262, "largest_force_left_eV_per_angstrom": 0.113, "dopants": {"Ge": {"effective_coordination_number": 4.19, "oxygen_bond_angstrom": 1.781, "share_of_its_oxygens_on_Si": 0.24, "share_of_its_oxygens_on_Hf": 0.52}, "Pm": {"effective_coordination_number": 4.76, "oxygen_bond_angstrom": 2.395, "share_of_its_oxygens_on_Si": 0.4, "share_of_its_oxygens_on_Hf": 0.5}}, "Si_O_Si_bridges": 44, "oxygens_on_one_Si": 8, "O_O_bonds": 0}, "structure_from_the_learned_potentials": {"cell_angstrom": [10.5, 10.5, 29.0], "elements": "O Si O O O O Si O O O Si O O O Si O O Si O Si O Si O O O Si O Si Si O Si Si O O O O Si O O O O O Si O O O O O Si Si Si Si O O O O O O O O Si O O Si Si Si O O Si O Si O O Hf O Hf Hf Hf Hf O Hf O Hf Hf O O Hf O Hf O Hf O Hf O O Hf O O O Hf O Hf O O O O O O O O O O Hf O O O O O O O O O O O Hf Hf Hf O Hf O O Hf O O O O Hf O Hf O Hf O O O O O O Pm Ge Ge O O O Ge O O O O Pm O Ge Ge Ge O O O O", "tags": "01010000100110100100010101110100001000111101111011010101101111101001001111221122122112121211222211111221222112212122211112221221111212111222212111111111111111111111111", "positions_angstrom": [[2.121, 7.28, 5.1], [6.594, 8.57, 9.815], [10.264, 1.556, 7.835], [6.131, 3.897, 13.545], [2.691, 8.242, 7.589], [8.355, 8.876, 6.654], [4.831, 10.38, 5.983], [0.05, 10.174, 5.874], [4.422, 0.709, 12.033], [6.27, 8.581, 8.222], [0.687, 0.964, 6.611], [5.281, 4.937, 11.15], [1.31, 2.436, 9.804], [10.127, 7.461, 5.471], [1.485, 8.048, 11.177], [0.096, 8.623, 7.887], [5.405, 4.219, 6.25], [5.994, 5.748, 9.934], [1.073, 3.748, 7.44], [0.381, 2.865, 8.594], [3.674, 9.359, 5.405], [8.867, 4.669, 10.318], [3.021, 3.514, 5.576], [8.157, 8.463, 10.256], [0.8, 4.905, 5.116], [7.572, 3.836, 14.27], [8.405, 2.553, 13.676], [8.368, 2.264, 12.054], [0.868, 6.426, 5.683], [0.516, 5.468, 13.794], [1.425, 3.586, 5.864], [3.498, 0.993, 8.206], [4.831, 1.484, 5.509], [4.603, 10.494, 7.576], [5.996, 9.86, 10.559], [6.742, 6.724, 6.492], [9.913, 8.779, 6.424], [4.023, 2.496, 7.808], [3.292, 0.63, 9.74], [3.682, 5.49, 13.631], [3.017, 0.022, 14.263], [6.206, 6.657, 13.36], [6.857, 8.356, 6.736], [1.606, 7.392, 9.713], [1.889, 1.226, 11.948], [9.931, 5.592, 11.153], [7.609, 5.493, 9.714], [1.055, 6.288, 7.302], [0.912, 2.367, 11.384], [7.729, 6.785, 13.907], [1.317, 7.613, 8.192], [8.953, 8.701, 11.668], [0.813, 2.128, 5.461], [0.022, 8.688, 11.308], [2.126, 0.716, 7.354], [7.678, 2.035, 19.84], [2.6, 9.21, 11.451], [6.137, 9.443, 5.74], [9.667, 3.799, 9.205], [8.504, 10.032, 12.43], [3.036, 0.285, 11.3], [8.131, 3.706, 11.378], [3.134, 9.158, 17.962], [5.452, 5.758, 6.863], [5.985, 0.226, 11.914], [3.242, 7.932, 6.072], [4.287, 6.706, 6.256], [5.797, 7.289, 10.376], [4.372, 2.923, 6.265], [5.309, 5.519, 8.469], [0.677, 5.388, 12.209], [1.684, 6.692, 12.037], [9.832, 1.585, 18.657], [4.27, 0.576, 18.521], [2.528, 3.328, 21.879], [4.279, 4.742, 22.365], [4.27, 5.807, 18.517], [0.781, 5.428, 18.161], [4.278, 9.989, 22.379], [6.033, 5.854, 22.085], [5.993, 8.448, 19.68], [9.527, 3.324, 21.883], [0.778, 4.739, 22.365], [2.717, 8.307, 19.83], [10.09, 6.829, 18.861], [2.528, 0.602, 22.083], [9.297, 8.359, 19.752], [4.277, 8.615, 23.85], [9.346, 3.288, 19.735], [7.774, 3.366, 23.838], [0.646, 0.168, 18.286], [9.497, 4.356, 18.066], [9.529, 2.073, 23.467], [2.528, 8.576, 21.895], [4.275, 3.37, 23.836], [0.779, 9.987, 22.379], [7.662, 0.962, 16.46], [7.593, 7.324, 19.299], [2.115, 1.226, 19.204], [2.115, 5.772, 14.924], [3.615, 6.28, 16.579], [7.78, 4.74, 22.368], [0.778, 6.174, 23.896], [6.013, 10.004, 18.383], [4.279, 0.931, 23.895], [6.026, 3.329, 21.881], [6.026, 8.577, 21.895], [0.812, 4.088, 20.095], [4.436, 1.991, 19.949], [0.779, 0.93, 23.897], [0.781, 3.368, 23.836], [4.95, 3.643, 16.22], [2.529, 7.321, 23.474], [6.037, 4.83, 18.36], [7.784, 6.173, 23.899], [9.528, 0.596, 22.087], [6.03, 0.602, 22.085], [9.296, 9.597, 18.142], [7.442, 3.571, 15.881], [2.766, 4.06, 18.054], [0.812, 9.336, 19.968], [9.53, 5.852, 22.081], [9.527, 8.573, 21.894], [4.278, 6.175, 23.894], [6.081, 3.344, 19.731], [7.777, 9.987, 22.381], [6.029, 2.078, 23.466], [2.159, 3.812, 15.43], [2.665, 3.038, 19.855], [7.791, 4.498, 20.291], [0.21, 9.39, 14.15], [2.529, 2.078, 23.464], [4.228, 4.478, 20.23], [2.527, 5.854, 22.08], [3.43, 1.48, 16.949], [2.287, 6.55, 19.021], [7.788, 0.578, 18.432], [7.779, 0.928, 23.9], [9.53, 7.32, 23.474], [0.779, 8.615, 23.85], [6.03, 7.323, 23.476], [0.748, 6.061, 16.398], [7.774, 8.614, 23.852], [7.75, 9.745, 20.264], [1.044, 10.484, 16.419], [5.966, 1.987, 18.018], [6.03, 9.906, 13.365], [8.552, 9.872, 14.695], [5.214, 5.264, 12.901], [3.325, 3.151, 16.471], [1.204, 3.862, 11.924], [2.501, 8.088, 15.389], [4.196, 9.764, 20.249], [1.665, 9.624, 14.997], [5.333, 7.49, 17.812], [4.432, 7.176, 20.107], [7.857, 7.582, 15.325], [6.998, 1.468, 11.73], [7.864, 5.97, 17.331], [8.296, 5.279, 14.223], [6.237, 2.293, 16.258], [3.934, 8.064, 16.614], [4.743, 10.38, 14.539], [5.019, 9.197, 15.807], [8.624, 7.524, 12.78], [9.878, 1.85, 11.6], [5.457, 1.412, 14.948]]}, "structure_after_r2SCAN": {"cell_angstrom": [10.5, 10.5, 29.0], "elements": "O Si O O O O Si O O O Si O O O Si O O Si O Si O Si O O O Si O Si Si O Si Si O O O O Si O O O O O Si O O O O O Si Si Si Si O O O O O O O O Si O O Si Si Si O O Si O Si O O Hf O Hf Hf Hf Hf O Hf O Hf Hf O O Hf O Hf O Hf O Hf O O Hf O O O Hf O Hf O O O O O O O O O O Hf O O O O O O O O O O O Hf Hf Hf O Hf O O Hf O O O O Hf O Hf O Hf O O O O O O Pm Ge Ge O O O Ge O O O O Pm O Ge Ge Ge O O O O", "tags": "01010000100110100100010101110100001000111101111011010101101111101001001111221122122112121211222211111221222112212122211112221221111212111222212111111111111111111111111", "positions_angstrom": [[2.121, 7.28, 5.1], [6.595, 8.502, 9.817], [10.264, 1.556, 7.835], [6.145, 3.687, 13.585], [2.691, 8.242, 7.589], [8.355, 8.876, 6.654], [4.831, 10.38, 5.983], [0.05, 10.174, 5.874], [4.414, 0.588, 12.081], [6.27, 8.581, 8.222], [0.687, 0.964, 6.611], [5.309, 4.833, 11.15], [1.327, 2.406, 9.786], [10.127, 7.461, 5.471], [1.484, 7.958, 11.188], [0.096, 8.623, 7.887], [5.405, 4.219, 6.25], [5.995, 5.681, 9.938], [1.073, 3.748, 7.44], [0.381, 2.865, 8.594], [3.674, 9.359, 5.405], [8.852, 4.576, 10.371], [3.021, 3.514, 5.576], [8.144, 8.38, 10.33], [0.8, 4.905, 5.116], [7.597, 3.605, 14.285], [8.45, 2.363, 13.672], [8.393, 2.1, 12.05], [0.868, 6.426, 5.683], [0.569, 5.356, 13.822], [1.425, 3.586, 5.864], [3.498, 0.993, 8.206], [4.831, 1.484, 5.509], [4.603, 10.494, 7.576], [5.986, 9.783, 10.562], [6.742, 6.724, 6.492], [9.913, 8.779, 6.424], [4.023, 2.496, 7.808], [3.317, 0.607, 9.746], [3.716, 5.259, 13.614], [3.046, -0.323, 14.287], [6.239, 6.436, 13.435], [6.857, 8.356, 6.736], [1.571, 7.344, 9.711], [1.909, 1.156, 11.941], [9.881, 5.504, 11.248], [7.604, 5.403, 9.754], [1.055, 6.288, 7.302], [0.925, 2.281, 11.358], [7.758, 6.559, 13.987], [1.317, 7.613, 8.192], [8.948, 8.592, 11.738], [0.813, 2.128, 5.461], [0.014, 8.556, 11.392], [2.126, 0.716, 7.354], [7.748, 1.574, 19.861], [2.59, 9.137, 11.422], [6.137, 9.443, 5.74], [9.677, 3.779, 9.232], [8.56, 9.932, 12.524], [3.046, 0.209, 11.288], [8.132, 3.554, 11.39], [3.224, 8.704, 18.023], [5.452, 5.758, 6.863], [5.965, 0.095, 11.943], [3.242, 7.932, 6.072], [4.287, 6.706, 6.256], [5.809, 7.219, 10.389], [4.372, 2.923, 6.265], [5.309, 5.519, 8.469], [0.685, 5.298, 12.227], [1.702, 6.58, 12.015], [9.915, 1.173, 18.682], [4.334, 0.136, 18.536], [2.598, 2.799, 21.926], [4.348, 4.213, 22.411], [4.354, 5.36, 18.507], [0.832, 4.995, 18.215], [4.348, 9.46, 22.425], [6.102, 5.325, 22.131], [6.068, 8.004, 19.692], [9.597, 2.795, 21.93], [0.848, 4.21, 22.411], [2.79, 7.836, 19.869], [10.154, 6.445, 18.829], [2.598, 0.073, 22.129], [9.362, 7.927, 19.78], [4.347, 8.086, 23.897], [9.415, 2.84, 19.771], [7.844, 2.838, 23.884], [0.717, -0.265, 18.36], [9.506, 3.968, 18.142], [9.599, 1.544, 23.513], [2.597, 8.047, 21.941], [4.344, 2.841, 23.882], [0.849, 9.459, 22.425], [7.746, 0.584, 16.44], [7.671, 6.883, 19.298], [2.206, 0.768, 19.256], [2.188, 5.416, 14.952], [3.67, 5.895, 16.604], [7.85, 4.211, 22.415], [0.848, 5.645, 23.942], [6.098, 9.59, 18.425], [4.349, 0.402, 23.942], [6.095, 2.801, 21.927], [6.096, 8.048, 21.942], [0.877, 3.628, 20.154], [4.514, 1.543, 19.955], [0.849, 0.401, 23.943], [0.851, 2.839, 23.882], [5.006, 3.295, 16.341], [2.598, 6.792, 23.521], [6.164, 4.446, 18.435], [7.854, 5.645, 23.945], [9.598, 0.068, 22.134], [6.1, 0.073, 22.131], [9.368, 9.185, 18.19], [7.483, 3.288, 15.898], [2.794, 3.618, 18.072], [0.883, 8.885, 20.042], [9.599, 5.323, 22.127], [9.596, 8.044, 21.94], [4.348, 5.646, 23.941], [6.157, 2.902, 19.755], [7.847, 9.458, 22.427], [6.098, 1.549, 23.512], [2.28, 3.428, 15.375], [2.738, 2.593, 19.877], [7.858, 4.013, 20.366], [0.231, 9.082, 14.284], [2.599, 1.549, 23.511], [4.295, 4.012, 20.252], [2.597, 5.325, 22.126], [3.516, 1.087, 16.989], [2.354, 6.081, 19.085], [7.863, 0.163, 18.415], [7.848, 0.4, 23.947], [9.6, 6.791, 23.521], [0.848, 8.086, 23.897], [6.1, 6.794, 23.522], [0.83, 5.585, 16.456], [7.844, 8.085, 23.898], [7.809, 9.269, 20.315], [1.2, 10.098, 16.532], [6.075, 1.585, 18.03], [6.025, 9.672, 13.343], [8.586, 9.507, 14.7], [5.261, 5.06, 12.905], [3.382, 2.748, 16.474], [1.186, 3.767, 11.935], [2.546, 7.721, 15.441], [4.279, 9.29, 20.296], [1.723, 9.27, 15.061], [5.417, 7.072, 17.809], [4.519, 6.713, 20.101], [7.907, 7.288, 15.44], [7.001, 1.32, 11.77], [7.941, 5.58, 17.387], [8.332, 5.046, 14.244], [6.314, 1.965, 16.28], [4.011, 7.678, 16.634], [4.773, 10.068, 14.568], [5.046, 8.885, 15.848], [8.592, 7.453, 12.914], [9.898, 1.728, 11.549], [5.481, 1.107, 14.993]]}, "notes_on_the_results": {"known_limit": "Where our DFT code holds a lanthanide's 4f shell in the core, it uses pslibrary's PAW files with an added f projector. That projector was set by agreement with VASP, so a repeat in VASP isn't wholly independent. "}, "run_times": ["melt and quench of 2 cells with the learned potential PET-MAD, 64 runs (167 atoms): 2,065 to 4,726 s each on 4 vCPUs (AMD EPYC, Intel Xeon).", "r²SCAN relaxation in our DFT code, 127 runs (167 atoms): 105 to 1,175 s each on 16 vCPUs (AMD EPYC, Intel Xeon).", "HSE06 single point in our DFT code, 4 runs (167 atoms): 451 to 855 s each on 16 vCPUs (AMD EPYC)."]}